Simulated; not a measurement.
{"formula": "Sb2S3", "space_group": "Pnma", "property": "thermal expansion", "method": {"name": "the quasi-harmonic approximation to first order (Grüneisen's relation), by finite displacements in r²SCAN+rVV10", "program": "Our DFT code for the forces and stresses, with our own scripts for the phonons and their sums", "known_error": "In our test of r²SCAN on 31 insulators without moments, mostly simple and all bonded in three dimensions, which left out unsettled results, the mean coefficient near 300 K was typically 9% from the measured one, and nine in ten were within 20%."}, "notes": ["Wavevectors q are in the reciprocal axes of the conventional cell.", "The values leave out spin–orbit coupling.", "The remaining notes are on the crystal's structure and ground state.", "The gap in r²SCAN+rVV10 is typically 20 to 30% too narrow, by our tests."], "caution": "Some of these results are doubtful; see the notes after them.", "values": {"mean_linear_expansion_at_300_K_1e-6_per_K": null}, "structure": {"cell": {"a": 11.479, "b": 3.842, "c": 11.215}, "sites": [["Sb", "4c", 0.0289, 0.25, 0.1732], ["Sb", "4c", 0.3526, 0.25, 0.965], ["S", "4c", 0.0496, 0.25, 0.6223], ["S", "4c", 0.2045, 0.25, 0.3091], ["S", "4c", 0.376, 0.25, 0.5608]], "relaxed_in": "r²SCAN+rVV10", "starting_structure": "a calculated one from the Materials Project"}, "measured": ["The measured bulk modulus is 27.2 GPa, at 300 K, by x-ray diffraction under pressure, on a powder (Efthimiopoulos et al., Scientific Reports, 2016).", "The measured heat capacity is 23.95 J/(K·mol of atoms), at 298 K (assessed by Robie and Hemingway, U.S. Geological Survey Bulletin 2131, 1995)."], "ground_state": {"method": "r²SCAN+rVV10", "program": "our DFT code", "energy_above_hull_meV_per_atom": 0, "magnetic_order": "none"}, "notes_on_the_results": {"notes": ["The expansion isn't settled, since its modes vary too much over the zone: a set of wavevectors and a finer one give mean linear coefficients of 17.5 and 14.9 × 10⁻⁶/K, and differ by up to 5.0 along an axis. The numbers that follow may be far off, and aren't counted as results. The phonons are frozen waves at 3 special wavevectors, in supercells of up to 80 atoms, with the crystal pulled and pushed by up to 0.8%. As a check, a set that samples the zone more coarsely (2 special wavevectors, in supercells of up to 40 atoms) gives a mean coefficient of 17.5 × 10⁻⁶/K and a mean Grüneisen parameter of 0.83. Along an axis the two sets' coefficients differ by up to 5.0 × 10⁻⁶/K. Both sets were chosen by the learned potential PET-OMAD, which gives 15.4 × 10⁻⁶/K for the mean coefficient, on a structure that the potential relaxed and DFT didn't. Both may miss the long waves that move whole chains or molecules.", "At 300 K the mean linear coefficient is 14.9 × 10⁻⁶/K: 10.8 along a, 20.8 along b and 13.2 along c. The mean coefficient is 12.8 at 100 K, 14.6 at 200 K, 15.1 at 400 K, 15.2 at 500 K and 15.2 at 700 K. By 1000 K its length along an axis has changed by over 1.7%, beyond which this first-order theory isn't trusted. At face value, and if the crystal stays solid, it gives 15.2 at 1000 K, 15.3 at 1300 K and an average of 15.2 from 300 to 1000 K, which isn't counted as a result. The modes and the stiffness are kept as at 0 K, so above 300 K a real crystal's coefficient usually rises further than these do.", "At 300 K the coefficient is the mean Grüneisen parameter, 0.71, times the heat capacity, 1.56 J/(K cm³), over three times the bulk modulus, 24.9 GPa by Reuss's bound, all at the volume that zero-point motion gives at 0 K. The first two multiply to the thermal pressure coefficient, by which the pressure rises at fixed volume: 1.12 MPa/K. The full quasi-harmonic approximation, which lets the crystal soften as it swells, gives 17.3 × 10⁻⁶/K, which differs by over 15%, and so isn't counted as a result. In our test on alkali halides it was 30 to 60% above measurement in PBEsol, and 10 to 25% in r²SCAN, while the first-order value was within 10% in both. Here the full approximation takes each frequency as a straight line in the strain. In our test on seven cubic crystals, a fifth to a third of its rise over the first-order value came from that simplification.", "The lowest third of the modes, at 65 cm⁻¹ on average and with 81% of their kinetic energy on Sb, have a Grüneisen parameter of 1.27, and add 9.4 × 10⁻⁶/K to the mean coefficient. For the middle third (166 cm⁻¹, 73% on S) those are 0.71 and 5.0, and for the highest (276 cm⁻¹, 88% on S) 0.09 and 0.6. In the coarser set of wavevectors the parameters differ from these by up to 0.34, and the frequencies by up to 6%. Modes with a negative Grüneisen parameter cancel 3% of what the rest adds. In the coarser set that share is 3%.", "If the cell were held, the thermal pressure would grow by 0.87 along a, 2.55 along b and 1.28 along c, in MPa/K. The compliances that turn that into strain, at the volume of 0 K, are S₁₁ = 35.1, S₂₂ = 12.6, S₃₃ = 27.8, S₁₂ = −3.96, S₁₃ = −7.51 and S₂₃ = −6.15 per TPa.", "Zero-point motion changes the static crystal's volume by +0.30%, and warming to 300 K by a further +1.11%, which makes 25.08 Å³ per atom. That takes the bulk modulus from the static crystal's 25.4 GPa to 23.0. The heat capacity at 300 K is 23.3 J/(K·mol of atoms) at constant volume, and 23.5 at constant pressure.", "The calculated modes' frequencies follow, in cm⁻¹ at the volume of 0 K, with each one's Grüneisen parameter under an even pressure in brackets. At q = (1/2, 0, 0), which stands for 25.0% of the zone: 2 × 17 (3.23), 2 × 23 (2.67), 2 × 35 (4.65), 2 × 38 (1.17), 2 × 48 (1.68), 2 × 49 (1.91), 2 × 62 (1.31), 2 × 64 (2.32), 2 × 78 (−0.02), 2 × 86 (1.29), 2 × 110 (0.97), 2 × 115 (0.88), 2 × 124 (0.46), 2 × 128 (1.03), 2 × 158 (1.41), 2 × 190 (0.44), 2 × 191 (0.64), 2 × 203 (0.38), 2 × 209 (0.53), 2 × 212 (0.08), 2 × 226 (0.38), 2 × 236 (0.49), 2 × 251 (0.50), 2 × 258 (0.45), 2 × 269 (−0.15), 2 × 292 (−0.21), 2 × 301 (−0.25), 2 × 314 (−0.12), 2 × 317 (−0.05), 2 × 344 (−0.13). At q = (1/2, 1/4, 0), which stands for 50.0% of the zone: 2 × 41 (1.36), 2 × 49 (1.26), 2 × 53 (1.07), 2 × 60 (1.46), 2 × 64 (0.25), 2 × 71 (0.79), 2 × 74 (1.42), 2 × 81 (0.18), 2 × 93 (0.73), 2 × 101 (0.74), 2 × 115 (0.72), 2 × 122 (0.54), 2 × 123 (0.92), 2 × 135 (1.25), 2 × 151 (1.65), 2 × 172 (0.59), 2 × 193 (0.44), 2 × 198 (0.28), 2 × 213 (0.35), 2 × 230 (0.52), 2 × 234 (0.52), 2 × 238 (0.56), 2 × 252 (−0.10), 2 × 255 (−0.04), 2 × 267 (0.05), 2 × 270 (0.05), 2 × 298 (−0.16), 2 × 305 (−0.03), 2 × 314 (−0.17), 2 × 324 (−0.12). At q = (1/2, 1/2, 0), which stands for 25.0% of the zone: 4 × 34 (5.05), 4 × 63 (−0.05), 4 × 77 (0.08), 4 × 85 (0.32), 4 × 103 (0.52), 4 × 123 (1.14), 4 × 139 (0.48), 4 × 162 (1.02), 4 × 205 (0.27), 4 × 219 (0.58), 4 × 230 (0.40), 4 × 248 (0.01), 4 × 259 (0.25), 4 × 299 (−0.05), 4 × 315 (−0.20).", "In DFT the crystal has no imaginary mode at the wavevectors that were calculated for these numbers, near the volume that zero-point motion gives it. It is stable throughout the zone in the learned potential PET-OMAD, on a structure that the potential relaxed and DFT didn't. But in the learned potentials PET-MAD and PET-OMat, which relax the structure in place of DFT, the crystal has imaginary modes of 15i and 15i cm⁻¹ at rest or under a slight strain. None of the distortions that DFT tried, frozen in with nothing relaxed, lowers its energy noticeably. If it has a very soft mode after all, so few wavevectors miss what that adds. Left out are defects, melting and other changes of phase, and any anharmonicity beyond the modes' shift with strain.", "A separate calculation of its harmonic spectrum, by frozen waves, found no imaginary mode at its own wavevectors.", "The remaining notes are on the crystal's structure and ground state.", "The crystal's relaxation began in space group Pmn2_1 with 20 atoms in the primitive cell, and ended within 0.03 Å of the higher symmetry of space group Pnma.", "Only estimates put some other structures of this formula higher, so one may still be lower. They rest partly on a stored DFT result in ABINIT's r²SCAN, shifted by a fit to the scale of our DFT code's r²SCAN+rVV10, and partly on a structure that a learned potential relaxed, and DFT didn't."]}, "run_times": {"this_property": ["The learned potential PET-OMAD, relaxation, and quasi-harmonic phonons in supercells (20-atom unit cell): 4.5 min on 4 vCPUs (AMD EPYC).", "The learned potential PET-MAD, relaxation, and quasi-harmonic phonons in supercells (20-atom unit cell): 3.3 min on 4 vCPUs (Intel Xeon).", "The learned potential PET-OMat, relaxation, and quasi-harmonic phonons in supercells (20-atom unit cell): 2.8 min on 4 vCPUs (Intel Xeon).", "The learned potential PET-MAD, search for soft phonons and shears in small supercells, with nothing relaxed (20-atom unit cell, 8 irreducible q-points): 41 s on 4 vCPUs (AMD EPYC).", "The learned potential PET-OMat, search for soft phonons and shears in small supercells, with nothing relaxed (20-atom unit cell, 8 irreducible q-points): 31 s on 4 vCPUs (AMD EPYC).", "Our DFT code, r²SCAN+rVV10 single point, 161 runs: from 12 s (20 atoms, 90 k-points) to 3.3 min (80 atoms, 18 k-points) on 16 vCPUs, summing to 2.5 h.", "Our DFT code, r²SCAN+rVV10 single point, 36 runs (20 atoms, 48 k-points): 22 to 34 s each on 4 vCPUs (AMD EPYC), summing to 17 min.", "Together these used 41 vCPU-hours."]}}